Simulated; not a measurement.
{"formula": "SrCa2Ti2O7", "space_group": "I4/mmm", "property": "orbital make-up of the electronic states", "method": {"name": "r²SCAN, with Löwdin's projections of the states", "program": "our DFT code", "known_error": "In our tests on 61 crystals, our DFT code and VASP agreed within 0.05 eV on a centre and 1 point on a share nine times in ten, but another choice of orbitals often changes a share by 10 to 60% of itself, and typically moves a centre by 0.1 eV, or by 0.3 for an early metal's d and 0.7 for a metal's p."}, "notes": ["Our DFT code projects the states on free atoms' orbitals, made orthogonal by Löwdin's method, and our own script averages over energy, so counts and shares are approximate.", "A shell's centre is the mean energy of the middle 80% of its filled states, over all its element's atoms, and its marks are the means around their 10% and 90% points. Its count includes its share of the bonds, so a formally empty shell has one too.", "What a shell has below the lowest energy that is counted, as in the 2s bands of N, O and F, is left out, so its count can be short.", "Energies are from the valence-band top, and states are counted down to −12 eV. A shell may have gaps between its marks, so its centre is a mean and needn't be a level. Weight in a distant band can pull a mark far out, and the centre too.", "The shares of the highest filled and the lowest empty state are means over any states that are degenerate with them. Those within 0.3 eV can differ, since a flatter band nearby can outweigh that state.", "The rest of the states lies in shells that aren't named, such as most elements' outer s, or in no orbital, as between the atoms. Most metals' empty p shells aren't projected on, so their neighbours' counts and shares take in part of that weight.", "The empty d shells of Sr and Ca are projected on for the shares, and not for the counts.", "The d shells of Sr and Ca are wide enough to take in part of the neighbours' states, so their weight in the filled states can be too high.", "The remaining notes are on the crystal's structure and ground state.", "The gap in r²SCAN is typically 20 to 30% too narrow, by our tests."], "values": {"filled_shells": {"Ti 3d": {"electrons_per_atom": 2.0, "centre_eV": -3.41, "lower_mark_eV": -4.5, "upper_mark_eV": -1.8}, "O 2p": {"electrons_per_atom": 5.1, "centre_eV": -2.21, "lower_mark_eV": -4.1, "upper_mark_eV": -0.6}}, "shares_within_0.3_eV_of_the_valence_band_top_percent": {"O 2p": 96, "Ca 3d": 1, "Sr 4d": 1, "the rest": 1}, "shares_within_0.3_eV_of_the_conduction_band_bottom_percent": {"Ti 3d": 93, "O 2p": 3, "Ca 3d": 3, "Sr 4d": 1}, "shares_of_the_highest_filled_state_percent": {"O 2p": 99, "Ca 3d": 1, "the rest": 1}, "shares_of_the_lowest_empty_state_percent": {"Ti 3d": 95, "Ca 3d": 3, "Sr 4d": 2}}, "structure": {"cell": {"a": 3.869, "c": 19.597}, "sites": [["Sr", "2a", 0, 0, 0], ["Ca", "4e", 0, 0, 0.1854], ["Ti", "4e", 0, 0, 0.3975], ["O", "2b", 0, 0, 0.5], ["O", "4e", 0, 0, 0.2998], ["O", "8g", 0, 0.5, 0.1013]], "relaxed_in": "r²SCAN", "starting_structure": "a calculated one, made by putting other elements into a structure from the Materials Project or the Crystallography Open Database and relaxing it with the learned potential PET-OMat"}, "ground_state": {"method": "r²SCAN", "program": "our DFT code", "energy_above_hull_meV_per_atom": 21, "magnetic_order": "none"}, "run_times": {"this_property": ["Our DFT code, r²SCAN single point with density of states, 2 runs (12 atoms, 7×7×7 k-mesh, 15×15×15 k-mesh for the density of states): 15 s each on 16 vCPUs (AMD EPYC).", "Of these, the runs added for the analysis of the shells (methods run: r²SCAN) used 4.0 vCPU-minutes.", "Of these, the runs added for the analysis of the band edges (methods run: r²SCAN) used 4.0 vCPU-minutes.", "A calculation may also rest on runs that weren't added for it."]}}